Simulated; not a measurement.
{"formula": "NdFeO3", "space_group": "Pnma", "property": "each d shell's own U and V, and the gap and moments with them", "method": {"name": "linear response for U and V, starting from the crystal as relaxed in r²SCAN+U (U = 2.5 eV on Fe)", "program": "dft", "settings": {"element": "Fe"}, "run_in": "PBEsol+U+V", "as_run": ["The DFT code calculated U and V by linear response in PBEsol, in the ground state's magnetic order and with no atom moved, and repeated that until they were self-consistent."], "by_quantity": ["band gap, spin moment of Fe: PBEsol with its own U and V"], "in_general": "U, the repulsion within a d shell, and V, that with the ligands' p shells, come from their occupations' response to shifted levels, self-consistently in PBEsol, on the ground state's structure and magnetic order. A U belongs to its functional and orbitals, here the 2+ ions'. Gaps missed measured ones by 0.7 eV on average. A 3d oxide's valence top can be falsely O p, as in LiCoO₂. The DFT code calculates the states, their responses and each U and V. Our own scripts take means, gaps and orbitals' shares from its outputs, and the middle of any V that it gives only as a range.", "caveats": ["U and V are calculated, but the orbitals on which they act were chosen here partly for giving gaps nearer to some measured ones, perhaps including this crystal's.", "Our PAW files hold the 4f electrons of Nd in the core, as those of a trivalent ion, so its 4f moments and levels are left out unless a method treats that shell by name."]}, "notes": ["The DFT code calculated U and V by linear response in PBEsol, in the ground state's magnetic order and with no atom moved, and repeated that until they were self-consistent."], "structure": {"cell": {"a": 5.62, "b": 7.786, "c": 5.458}, "sites": [["Nd", "4c", 0.0526, 0.25, 0.4872], ["Fe", "4a", 0, 0, 0], ["O", "4c", 0.4758, 0.25, 0.5879], ["O", "8d", 0.2065, 0.5468, 0.7064]], "relaxed_in": "r²SCAN+U (U = 2.5 eV on Fe)", "starting_structure": "a measured one from the Crystallography Open Database"}, "values": {"mean_U_by_linear_response_in_eV": 6.18, "mean_V_to_the_ligands_by_linear_response_in_eV": 0.9, "band_gap_by_PBEsol+U+V_in_eV": 3.14, "largest_moment_of_an_atom_by_PBEsol+U+V_in_μB": 3.89, "d_share_of_the_valence-band_top_by_PBEsol+U+V_in_%": 13}, "notes_on_the_results": {"notes": ["U: Fe 6.18 eV. V: Fe–O 0.90 eV at 2.01 to 2.03 Å.", "Raising the d levels of one Fe atom drives electrons out of its shell at 0.191 per eV with the potential held, and at 0.0915 once the other electrons have responded. U is roughly the difference of those two rates' reciprocals.", "Occupations of the natural d orbitals, out of 1: Fe, 5.77 electrons, majority 0.99 × 5 and minority 0.28 × 2, 0.08 × 3.", "Band gap: U and V give 3.14 eV, the same U alone gives 2.98 eV, and plain PBEsol gives 0.57 eV.", "Moments within atomic spheres, with U and V, with the same U alone and with neither, in turn: Fe 3.89, 3.94 and 3.52 μB.", "Within 0.3 eV of the k-mesh's band edges, the valence band is 82% O p and 13% Fe d, and the conduction band 84% Fe d and 7% O p. Here d is counted on the 2+ ions' orbitals. So large a U sinks the filled d levels too far: the top came out mostly O p even in oxides whose real top is a 3d shell's, such as LiCoO₂, so this can't show whether the real top is d or p."]}, "run_times": {"this_calculation": ["PBEsol+U+V self-consistent Hubbard parameters by DFPT with ground states and bands (20 atoms, 8 k-points, 4-point q-mesh, spin-polarised): 8.4 min on 16 vCPUs (Intel Xeon)."]}}